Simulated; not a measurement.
{"material": "amorphous Sn₇₈Ge₂₂ oxide", "nominal_atomic_percent": {"Ge": 7.33, "O": 66.67, "Sn": 26.0}, "how_its_cells_were_made": "The learned potential PET-MAD-S 1.6 cooled 6 melts of about 100 atoms (starting temperature 3200 to 3600 K) at 71 to 80 K/ps, with its pressure corrected to DFT's, to 45% of their starting temperature, and then to 300 K in a few ps. VASP, in r²SCAN+rVV10 without spin, then relaxed each glass's atoms and volume at 0 K. Springs kept the hot anions from pairing. So fast a quench leaves more disorder than a real glass has, and the composition may really crystallise or unmix.", "cell": "Number 1 of 6. One cell's values scatter about the glass's.", "atoms_in_the_cell": {"Ge": 7, "O": 66, "Sn": 26}, "structure": {"method": "A learned potential's quench, last relaxed in r²SCAN+rVV10 by our DFT code.", "cubic_cell_side_angstrom": 10.813, "positions_angstrom": {"Ge": [[8.57, 10.57, 5.94], [7.8, 5.74, 5.14], [3.95, 1.53, 10.31], [5.8, 6.81, 7.14], [0.14, 4.54, 2.22], [3.09, 1.68, 4.32], [1.83, 6.59, 0.64]], "O": [[7.51, 10.78, 1.15], [2.77, 5.73, 2.08], [7.64, 4.82, 6.72], [10.27, 4.48, 6.85], [1.54, 5.64, 8.54], [5.41, 4.9, 8.85], [2.72, 6.51, 4.69], [9.38, 1.31, 5.68], [7.27, 2.48, 0.46], [4.02, 10.51, 6.69], [3.28, 6.14, 10.44], [0.13, 5.99, 3.35], [7.92, 4.58, 9.85], [5.1, 7.66, 1.98], [1.39, 3.35, 1.65], [9.38, 6.5, 5.4], [10.03, 1.05, 2.7], [5.06, 7.38, 8.8], [2.67, 8.36, 7.63], [1.16, 7.83, 10.29], [3.09, 3.36, 3.72], [6.47, 9.87, 9.05], [7.96, 6.85, 3.41], [6.24, 9.72, 3.29], [6.27, 6.53, 5.41], [5.4, 2.72, 2.39], [2.76, 3.26, 8.61], [5.13, 0.55, 0.56], [4.72, 0.87, 4.12], [2.37, 8.12, 1.52], [8.83, 9.33, 4.78], [4.0, 3.22, 0.18], [4.2, 5.91, 6.89], [9.08, 8.69, 2.1], [8.48, 1.56, 9.14], [9.2, 9.78, 10.17], [5.53, 5.25, 0.85], [10.28, 3.99, 9.3], [0.99, 10.04, 9.02], [9.07, 9.96, 7.59], [9.44, 3.74, 1.74], [0.38, 5.66, 0.8], [5.48, 2.02, 9.32], [0.7, 7.19, 6.37], [2.56, 1.91, 5.94], [2.12, 0.74, 3.26], [2.49, 0.87, 0.38], [4.99, 5.06, 3.6], [6.86, 0.08, 6.02], [0.88, 8.48, 3.91], [7.93, 4.19, 4.2], [10.78, 3.63, 4.03], [5.51, 8.53, 6.7], [0.66, 10.19, 1.3], [7.35, 1.72, 3.66], [3.46, 0.38, 8.98], [7.02, 7.84, 0.16], [5.04, 3.35, 5.76], [3.92, 8.98, 10.32], [1.11, 10.19, 6.21], [1.92, 4.43, 6.12], [9.73, 7.14, 8.77], [10.33, 1.38, 0.1], [3.68, 8.95, 4.42], [7.43, 7.0, 7.97], [0.6, 1.65, 7.97]], "Sn": [[6.03, 0.76, 2.39], [8.87, 5.3, 8.19], [9.82, 7.87, 3.86], [2.23, 0.54, 7.32], [1.06, 1.4, 1.75], [5.07, 7.13, 10.8], [9.24, 2.38, 4.01], [0.37, 5.38, 5.28], [1.98, 8.56, 5.58], [5.32, 9.97, 5.22], [3.49, 5.13, 8.65], [3.71, 4.78, 5.25], [3.41, 7.45, 3.08], [6.06, 3.82, 10.32], [9.5, 10.46, 1.29], [7.09, 8.16, 2.22], [0.9, 7.55, 8.34], [4.01, 4.17, 1.98], [4.46, 9.32, 8.34], [10.13, 0.38, 8.91], [6.86, 0.74, 10.09], [0.94, 3.68, 7.94], [6.13, 3.32, 4.17], [2.06, 9.64, 10.79], [9.14, 3.09, 10.66], [8.08, 8.52, 9.08]]}}, "density": {"method": "The volume that VASP's r²SCAN+rVV10 gave after the learned potential's quench.", "known_error": "It was 4% from the measured density (root mean square) in 45 oxide glasses and dense films.", "g_per_cm3": 6.11}, "thermal_conductivity": {"method": "Calculated by the harmonic theory of Allen and Feldman, in r²SCAN+rVV10 without spin, by our plane-wave PAW DFT code. That relaxed the cell's atoms again at its volume, to 0.003 eV/Å, and found its force constants by perturbation theory, at 500 eV and Γ. They were interpolated to 4×4×4 wavevectors, with the long-ranged forces of the Born charges. A mode's diffusivity sums its couplings to the others by the heat flux, and we gave that sum's delta function a Gaussian's standard deviation of 1.1 meV, which is four spacings of the lower half of the modes. The modes have Bose–Einstein statistics, and the structure is frozen at every temperature. Anharmonicity, the long free paths of sound waves, any electrons' heat and a film's interfaces are left out.", "known_error": "It usually reads low, and it failed its check on films. For about 55 bulk oxide glasses at room temperature, it gave a median 0.8 of the measured value, and 0.65 to 1.1 for eight in ten. About a quarter of those were measured as diffusivities, which we multiplied by our own heat capacities. For 19 oxide and nitride films the median was 0.8 too, but that range was 0.5 to 1.6, and it predicted the changes between one laboratory's films no better than assuming none. In–Zn and In–Ga–Zn oxides read 0.45 to 0.75, and no oxide of Hf or Zr could be checked. Other temperatures are nearly unchecked, and the cold values can be much lower still, as Si₃N₄'s was at 100 K.", "cautions": ["Some of these results are doubtful; see the notes after them."], "at_300_k_w_per_m_k": 0.753, "along_x_y_and_z_at_300_k_w_per_m_k": [0.778, 0.697, 0.785], "by_temperature_w_per_m_k": {"100 K": 0.403, "150 K": 0.537, "200 K": 0.634, "250 K": 0.703, "300 K": 0.753, "400 K": 0.816, "500 K": 0.851, "600 K": 0.872}, "notes_on_the_results": {"cautions": ["In this cell, some interpolated modes away from Γ are imaginary, and are left out."]}}, "dielectric_response": {"method": "Perturbation theory in r²SCAN+rVV10 by our DFT code, on a shifted 2×2×2 mesh, with the ions' part from the harmonic modes at Γ. One soft mode can dominate that part in a cell.", "known_error": "These weren't themselves checked against measurements. In 356 oxide cells both constants were a median 2% above those of a method in VASP, whose static constant erred by about 25% against measured oxides. That one was 1.6 to 1.8 times too high for five of nine films with much La or Zr, and only 0.4 to 0.6 of the four highest measured constants, those of Nb₂O₅, SrTa₂O₆, LaLuO₃ and a bismuth borate.", "electronic_dielectric_constant": 4.05, "static_dielectric_constant": 13.3, "mean_born_charges_e": {"Ge": 3.76, "O": -2.02, "Sn": 4.11}}, "run_times": ["r²SCAN+rVV10 relaxation, perturbation theory with a field and Allen–Feldman sums in our DFT code (99 atoms): 613 s on 16 vCPUs (AMD EPYC)."]}